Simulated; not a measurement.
{"formula": "K3Tl3AgBr8", "space_group": "C2/m", "property": "effective masses", "method": {"name": "r²SCAN+rVV10 without spin–orbit coupling or phonons, as the bare bands' conductivity masses, averaged over each edge's carriers at 300 K", "program": "The DFT code and BoltzTraP2 26.3.1"}, "notes": ["A carrier's mass is the harmonic mean over directions.", "The distance to the next band is the least at one k-point, among the states within 0.1 eV of the edge.", "Spin–orbit coupling on its heavy atoms can change the masses markedly.", "The moments are held in their order, which a real crystal may have lost at 300 K. Another order, even of nearly the same energy, can halve or double a heavy mass.", "The remaining notes are on the crystal's structure and ground state.", "Without a U, the gap in r²SCAN+rVV10 of a compound with moments on an open d shell can be several times too narrow.", "r²SCAN+rVV10 can choose the wrong magnetic order, or give one to a crystal that really has none."], "caution": "Some of these results are doubtful; see the notes after them.", "structure": {"cell": {"a": 15.801, "b": 9.124, "c": 9.301, "beta": 124.86}, "sites": [["K", "2a", 0, 0, 0], ["K", "4e", 0.25, 0.25, 0], ["Tl", "2d", 0, 0.5, 0.5], ["Tl", "4f", 0.25, 0.25, 0.5], ["Ag", "2b", 0, 0.5, 0], ["Br", "4i", 0.2472, 0, 0.242], ["Br", "4i", 0.2993, 0, 0.8022], ["Br", "8j", 0.0016, 0.2765, 0.7805]], "relaxed_in": "r²SCAN+rVV10", "starting_structure": "a calculated one from the Alexandria database"}, "values": {"electron_mass_mₑ": 17, "electron_masses_by_direction_mₑ": {"along b": 9.1, "normal to the ab plane": 25, "along a": 41}, "electron_density_of_states_mass_mₑ": 5.9, "effective_density_of_conduction_states_at_300_K_per_cm3": 3.6e+20, "distance_to_the_next_conduction_band_of_its_spin_eV": 3.63, "hole_mass_mₑ": 2.0, "hole_masses_by_direction_mₑ": {"at 14° from the normal to the ab plane": 0.96, "at 14° from a": 3.9, "along b": 4.4}, "hole_density_of_states_mass_mₑ": 2.0, "effective_density_of_valence_states_at_300_K_per_cm3": 7.1e+19, "distance_to_the_next_valence_band_of_its_spin_eV": 0.03}, "ground_state": {"method": "r²SCAN+rVV10", "program": "dft", "energy_above_hull_meV_per_atom": 80, "magnetic_order": "antiferromagnetic"}, "notes_on_the_results": {"notes": ["The gap of these bands, 0.11 eV, is well under HSE06's, 0.59, so their edges may be other states than the real ones, or have other shapes.", "The magnetic cell is twice as large as the crystal's primitive cell. That folds the bands, so the next band can be the same one, brought from another wavevector.", "The remaining notes are on the crystal's structure and ground state.", "The ground state's band edges weren't searched for again with spin–orbit coupling, so its gap with that may be too wide."], "on_the_method": {"known_error": "We have no test on magnets or on bands as narrow as its electrons', whose masses depend strongly on the functional, and whose real carriers often hop as small polarons."}}, "run_times": {"this_property": ["r²SCAN+rVV10 single point with band energies, 6 runs (30 atoms, 90 k-points, spin-polarised): from 81 s (bands at 22 k-points) to 9.9 min (bands at 320 k-points) on 16 vCPUs (Intel Xeon), summing to 30 min.", "BoltzTraP2, band interpolation and Boltzmann transport (30 atoms, 20 bands, 461 irreducible k-points): 9 s on 4 vCPUs (AMD EPYC).", "Together these used 7.9 vCPU-hours."]}}